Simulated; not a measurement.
{"formula": "Y4RhTe2S", "space_group": "P2/m", "property": "plasma frequency and Fermi velocity", "method": {"name": "r²SCAN+rVV10", "program": "The DFT code and BoltzTraP2 26.3.1", "known_error": "In our tests on 28 metals, its plasma frequencies missed the measured ones by 13% in the median and were mostly too high, most of all in the magnets Fe and FeSn, at 1.7 and 2.6 times the measured."}, "notes": ["BoltzTraP2 interpolated the bands from 288 irreducible k-points. The sums over the Fermi surface are at 300 K, without spin–orbit coupling. The plasma frequency is Drude's, unscreened. All electrons are taken to have one mean free path λ, which isn't calculated. Correlations that make electrons heavier are left out."], "values": {"plasma_frequency_eV": 2.72, "rms_fermi_velocity_1e5_m_per_s": 3.65, "resistivity_times_mean_free_path_1e-16_ohm_m2": 25.5, "lowest_plasma_frequency_eV": 2.31, "highest_plasma_frequency_eV": 3.02, "resistivity_times_mean_free_path_along_best_axis_1e-16_ohm_m2": 20.9, "resistivity_times_mean_free_path_along_worst_axis_1e-16_ohm_m2": 34.4}, "structure": {"cell": {"a": 7.249, "b": 4.071, "c": 7.402, "beta": 108.87}, "sites": [["Y", "2m", 0.2581, 0, 0.7866], ["Y", "2n", 0.2246, 0.5, 0.2055], ["Rh", "1a", 0, 0, 0], ["Te", "1f", 0, 0.5, 0.5], ["Te", "1g", 0.5, 0, 0.5], ["S", "1e", 0.5, 0.5, 0]], "relaxed_in": "r²SCAN+rVV10", "starting_structure": "a calculated one from the Alexandria database"}, "ground_state": {"method": "r²SCAN+rVV10", "program": "dft", "energy_above_hull_meV_per_atom": 54, "magnetic_order": "none"}, "notes_on_the_results": {"notes": ["The plasma frequency is 3.02 eV along b, 2.78 at 14° from the normal to the ab plane and 2.31 at 14° from a, with a root mean square of 2.72. On their own k-mesh, these sums have 0.55 states per eV and atom at the Fermi level.", "The resistivity times λ is 20.9 × 10⁻¹⁶ Ω m² along b, 24.5 at 11° from the normal to the ab plane and 34.4 at 11° from a, with a harmonic mean of 25.5."]}, "run_times": {"this_property": ["r²SCAN+rVV10 single point with band energies, 3 runs (8 atoms, 240 k-points): from 11 s (bands at 113 k-points) to 16 s (bands at 320 k-points) on 16 vCPUs (AMD EPYC), summing to 42 s.", "BoltzTraP2, band interpolation and Boltzmann transport, 2 runs (8 atoms, 3 bands): 4 s (113 irreducible k-points) and 4 s (288 irreducible k-points) on 4 vCPUs (Intel Xeon).", "Together these used 12 vCPU-minutes."]}}